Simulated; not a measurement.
{"formula": "C16H19BrO3S", "space_group": "P-1", "property": "electric field gradients and quadrupole couplings", "method": {"name": "r²SCAN+rVV10", "program": "dft", "known_error": "In our tests on 74 crystals, 83 quadrupole couplings of various elements lay typically 10% from the measured ones, and within 25% four times in five, though small ones can be far off."}, "notes": ["The gradients are for atoms at rest. Vzz is the tensor's principal value of largest size. A coupling is the size of eQVzz/h, for the isotope's tabulated quadrupole moment Q (Stone, IAEA, INDC(NDS)-0833, 2021). A site's number counts its element's sites in the structure's order.", "Our tests had no ²H. Where water or a CH₃, NH₃ or NH₄ group turns, a measured coupling is an average, and can be far smaller.", "The remaining notes are on the crystal's structure and ground state.", "In a crystal of molecules, the gap in r²SCAN+rVV10 was typically 35 to 45% narrower than by G₀W₀ in our tests."], "caution": "Some of these results are doubtful; see the notes after them.", "structure": {"cell": {"a": 6.569, "b": 8.335, "c": 13.875, "alpha": 101.57, "beta": 99.31, "gamma": 91.2}, "sites": [["C", "2i", 0.0311, 0.2128, 0.4172], ["C", "2i", 0.0537, 0.3607, 0.8019], ["C", "2i", 0.0701, 0.2542, 0.1089], ["C", "2i", 0.0847, 0.0339, 0.3868], ["C", "2i", 0.0915, 0.7555, 0.0895], ["C", "2i", 0.0981, 0.3255, 0.9567], ["C", "2i", 0.1167, 0.7308, 0.1906], ["C", "2i", 0.1211, 0.4276, 0.7211], ["C", "2i", 0.1201, 0.8268, 0.9358], ["C", "2i", 0.1875, 0.3329, 0.0552], ["C", "2i", 0.2061, 0.8349, 0.0347], ["C", "2i", 0.2222, 0.3218, 0.4702], ["C", "2i", 0.2557, 0.0225, 0.3237], ["C", "2i", 0.3944, 0.4162, 0.0987], ["C", "2i", 0.3931, 0.307, 0.407], ["C", "2i", 0.4488, 0.1287, 0.3778], ["H", "2i", 0.0013, 0.4051, 0.6553], ["H", "2i", 0.0377, 0.7442, 0.6498], ["H", "2i", 0.0526, 0.042, 0.6538], ["H", "2i", 0.0869, 0.7792, 0.5349], ["H", "2i", 0.1284, 0.2577, 0.1869], ["H", "2i", 0.1405, 0.9861, 0.4537], ["H", "2i", 0.1578, 0.5594, 0.7465], ["H", "2i", 0.1812, 0.4497, 0.4889], ["H", "2i", 0.1999, 0.0584, 0.2526], ["H", "2i", 0.2625, 0.371, 0.7031], ["H", "2i", 0.2818, 0.2856, 0.5406], ["H", "2i", 0.3539, 0.8987, 0.0673], ["H", "2i", 0.3438, 0.356, 0.3397], ["H", "2i", 0.4037, 0.5411, 0.0864], ["H", "2i", 0.4298, 0.421, 0.1788], ["H", "2i", 0.4326, 0.8817, 0.6695], ["H", "2i", 0.4689, 0.6194, 0.552], ["H", "2i", 0.5151, 0.351, 0.0639], ["H", "2i", 0.4879, 0.9144, 0.5544], ["O", "2i", 0.1846, 0.3953, 0.8907], ["O", "2i", 0.3298, 0.7299, 0.3667], ["O", "2i", 0.5034, 0.8184, 0.2379], ["S", "2i", 0.3216, 0.8139, 0.2845], ["Br", "2i", 0.2666, 0.9339, 0.8565]], "relaxed_in": "r²SCAN+rVV10", "starting_structure": "a measured one from the Crystallography Open Database"}, "values": {"sites": {"C1": {"Vzz_1e21_V_per_m2": 0.59, "asymmetry": 0.7}, "C2": {"Vzz_1e21_V_per_m2": -3.8, "asymmetry": 0.15}, "C3": {"Vzz_1e21_V_per_m2": 1.77, "asymmetry": 0.18}, "C4": {"Vzz_1e21_V_per_m2": 0.94, "asymmetry": 0.58}, "C5": {"Vzz_1e21_V_per_m2": 1.9, "asymmetry": 0.68}, "C6": {"Vzz_1e21_V_per_m2": -3.31, "asymmetry": 0.89}, "C7": {"Vzz_1e21_V_per_m2": 1.23, "asymmetry": 0.01}, "C8": {"Vzz_1e21_V_per_m2": 1.32, "asymmetry": 0.38}, "C9": {"Vzz_1e21_V_per_m2": -3.22, "asymmetry": 0.85}, "C10": {"Vzz_1e21_V_per_m2": 2.58, "asymmetry": 0.15}, "C11": {"Vzz_1e21_V_per_m2": 1.97, "asymmetry": 0.42}, "C12": {"Vzz_1e21_V_per_m2": -0.45, "asymmetry": 0.52}, "C13": {"Vzz_1e21_V_per_m2": 1.97, "asymmetry": 0.07}, "C14": {"Vzz_1e21_V_per_m2": 1.05, "asymmetry": 0.19}, "C15": {"Vzz_1e21_V_per_m2": -0.6, "asymmetry": 0.92}, "C16": {"Vzz_1e21_V_per_m2": 1.08, "asymmetry": 0.63}, "H1": {"Vzz_1e21_V_per_m2": 2.8, "asymmetry": 0.03, "isotope": "2H", "quadrupole_coupling_size_MHz": 0.193, "highest_NQR_line_MHz": 0.146}, "H2": {"Vzz_1e21_V_per_m2": 2.73, "asymmetry": 0.01, "isotope": "2H", "quadrupole_coupling_size_MHz": 0.189, "highest_NQR_line_MHz": 0.142}, "H3": {"Vzz_1e21_V_per_m2": 2.69, "asymmetry": 0.03, "isotope": "2H", "quadrupole_coupling_size_MHz": 0.186, "highest_NQR_line_MHz": 0.141}, "H4": {"Vzz_1e21_V_per_m2": 2.72, "asymmetry": 0.02, "isotope": "2H", "quadrupole_coupling_size_MHz": 0.188, "highest_NQR_line_MHz": 0.142}, "H5": {"Vzz_1e21_V_per_m2": 2.92, "asymmetry": 0.08, "isotope": "2H", "quadrupole_coupling_size_MHz": 0.202, "highest_NQR_line_MHz": 0.155}, "H6": {"Vzz_1e21_V_per_m2": 2.72, "asymmetry": 0.03, "isotope": "2H", "quadrupole_coupling_size_MHz": 0.188, "highest_NQR_line_MHz": 0.142}, "H7": {"Vzz_1e21_V_per_m2": 2.76, "asymmetry": 0.03, "isotope": "2H", "quadrupole_coupling_size_MHz": 0.191, "highest_NQR_line_MHz": 0.145}, "H8": {"Vzz_1e21_V_per_m2": 2.76, "asymmetry": 0.02, "isotope": "2H", "quadrupole_coupling_size_MHz": 0.19, "highest_NQR_line_MHz": 0.144}, "H9": {"Vzz_1e21_V_per_m2": 2.64, "asymmetry": 0.05, "isotope": "2H", "quadrupole_coupling_size_MHz": 0.183, "highest_NQR_line_MHz": 0.139}, "H10": {"Vzz_1e21_V_per_m2": 2.71, "asymmetry": 0.02, "isotope": "2H", "quadrupole_coupling_size_MHz": 0.188, "highest_NQR_line_MHz": 0.142}, "H11": {"Vzz_1e21_V_per_m2": 2.71, "asymmetry": 0.0, "isotope": "2H", "quadrupole_coupling_size_MHz": 0.187, "highest_NQR_line_MHz": 0.141}, "H12": {"Vzz_1e21_V_per_m2": 2.87, "asymmetry": 0.07, "isotope": "2H", "quadrupole_coupling_size_MHz": 0.198, "highest_NQR_line_MHz": 0.152}, "H13": {"Vzz_1e21_V_per_m2": 2.73, "asymmetry": 0.02, "isotope": "2H", "quadrupole_coupling_size_MHz": 0.189, "highest_NQR_line_MHz": 0.142}, "H14": {"Vzz_1e21_V_per_m2": 2.79, "asymmetry": 0.02, "isotope": "2H", "quadrupole_coupling_size_MHz": 0.193, "highest_NQR_line_MHz": 0.146}, "H15": {"Vzz_1e21_V_per_m2": 2.83, "asymmetry": 0.05, "isotope": "2H", "quadrupole_coupling_size_MHz": 0.195, "highest_NQR_line_MHz": 0.149}, "H16": {"Vzz_1e21_V_per_m2": 2.76, "asymmetry": 0.02, "isotope": "2H", "quadrupole_coupling_size_MHz": 0.191, "highest_NQR_line_MHz": 0.144}, "H17": {"Vzz_1e21_V_per_m2": 2.79, "asymmetry": 0.03, "isotope": "2H", "quadrupole_coupling_size_MHz": 0.193, "highest_NQR_line_MHz": 0.146}, "H18": {"Vzz_1e21_V_per_m2": 2.78, "asymmetry": 0.03, "isotope": "2H", "quadrupole_coupling_size_MHz": 0.192, "highest_NQR_line_MHz": 0.145}, "H19": {"Vzz_1e21_V_per_m2": 2.7, "asymmetry": 0.02, "isotope": "2H", "quadrupole_coupling_size_MHz": 0.187, "highest_NQR_line_MHz": 0.141}, "O1": {"Vzz_1e21_V_per_m2": 14.2, "asymmetry": 0.23, "isotope": "17O", "quadrupole_coupling_size_MHz": 8.76, "highest_NQR_line_MHz": 2.6}, "O2": {"Vzz_1e21_V_per_m2": 11.9, "asymmetry": 0.13, "isotope": "17O", "quadrupole_coupling_size_MHz": 7.39, "highest_NQR_line_MHz": 2.21}, "O3": {"Vzz_1e21_V_per_m2": 12.0, "asymmetry": 0.21, "isotope": "17O", "quadrupole_coupling_size_MHz": 7.42, "highest_NQR_line_MHz": 2.21}, "S": {"Vzz_1e21_V_per_m2": -2.71, "asymmetry": 0.52, "isotope": "33S", "quadrupole_coupling_size_MHz": 4.55, "highest_NQR_line_MHz": 2.38}, "Br": {"Vzz_1e21_V_per_m2": 73.4, "asymmetry": 0.05, "Vzz_axis": "towards a neighbouring C", "isotope": "79Br", "quadrupole_coupling_size_MHz": 548, "highest_NQR_line_MHz": 274}}}, "ground_state": {"method": "r²SCAN+rVV10", "program": "dft", "energy_above_hull_meV_per_atom": 164, "magnetic_order": "none"}, "notes_on_the_results": {"notes": ["By Löwdin's projections, Br's p orbital along the axis of Vzz holds 1.20 electrons, and the two across it 1.94 each on average. These counts move charge from anions to cations, so they compare only between sites with like neighbours, and to about 0.03 electron. In our tests such counts followed large changes of a gradient, but not always those of about 10%.", "Where the asymmetry is near 1, Vzz's sign and axis say little."]}, "run_times": {"this_property": ["r²SCAN+rVV10 single point with electric field gradients (80 atoms, 60 k-points): 48 s on 16 vCPUs (Intel Xeon).", "r²SCAN+rVV10 single point (80 atoms, 60 k-points): 77 s on 16 vCPUs (Intel Xeon).", "Together these used 33 vCPU-minutes."]}}